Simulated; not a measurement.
{"formula": "Ca5Ga2Sb6", "space_group": "Pbam", "property": "point defect", "of": {"defect": "Te on Sb's site", "site": ["Sb", "4h", 0.1553, 0.0922, 0.5]}, "method": {"name": "DD-RSH-CAM supercell at one k-point, with the atoms held where r²SCAN+rVV10 left them after a search in PBEsol, and corrected for its size", "program": "VASP 6.6.1, with our DFT code for the band gap and the permittivities, and pydefect 0.10.1 for the correction", "known_error": "Seventeen donors' levels were 0.19 eV from measured ones on average, but the six deeper than 0.1 eV were 0.4 off and the worst 1.7."}, "notes": ["VASP then ran DD-RSH-CAM on four of the defect's structures and on the perfect cell, with the atoms held. Those are the states that were stable in r²SCAN or might become so, and the hybrid hasn't tested any other charge. The valence-band top is the perfect cell's highest level, moved by r²SCAN's step from its k-point to the true top, and the gap of 0.3 eV is DD-RSH-CAM's by our DFT code. These values leave out spin–orbit coupling, which narrows the ground state's gap by 0.04 eV. DD-RSH-CAM's share of exact exchange falls from 100% at short range to 7% at long range, which is the inverse of the crystal's electronic permittivity, and is half way between at 0.4 Å.", "Only the nearest neighbours are listed, so longer bonds may be left out.", "A shallow level's depth isn't the hybrid's own, since the model takes its mass and permittivity from the study in r²SCAN.", "The remaining notes are on the crystal's structure and ground state.", "The ground state's band edges weren't searched for again with spin–orbit coupling, so its gap with that may be too wide. The ground state's two gaps alone don't show whether spin–orbit coupling has inverted the bands."], "caution": "Some of these results are doubtful; see the notes after them.", "values": {"host_band_gap_eV": 0.34, "stable_charges": [1, 0], "transition_levels": [{"charges": "+1/0", "above_valence_band_eV": 0.33, "below_conduction_band_eV": 0.01, "kind": "shallow donor"}]}, "structure": {"cell": {"a": 12.056, "b": 13.959, "c": 4.439}, "sites": [["Ca", "2a", 0, 0, 0], ["Ca", "4g", 0.0914, 0.2475, 0], ["Ca", "4g", 0.1726, 0.516, 0], ["Ga", "4h", 0.1704, 0.7113, 0.5], ["Sb", "4g", 0.1624, 0.8219, 0], ["Sb", "4h", 0.0242, 0.4002, 0.5], ["Sb", "4h", 0.1553, 0.0922, 0.5]], "relaxed_in": "r²SCAN+rVV10", "starting_structure": "a calculated one from the Materials Project"}, "ground_state": {"method": "r²SCAN+rVV10", "program": "our DFT code", "energy_above_hull_meV_per_atom": 0, "magnetic_order": "none"}, "notes_on_the_results": {"notes": ["Those differ slightly, which adds to the error of any difference between the runs, and can by itself fail a check.", "Charges from +1 to −1 were calculated, in a supercell of 78 atoms whose images lie 12.1 Å apart. There, at one mean-value k-point, away from Γ, VASP relaxed 14 defect structures with PBEsol, and then, with r²SCAN+rVV10, the best at each charge that the defect held. A relaxation stops, often at its first step in the second functional, once it is predicted to gain under 4 meV more in the first or 8 meV in the second, and that gain is counted. One that runs out of steps may have up to 50 meV left. The size correction (after Kumagai and Oba) uses a static permittivity of 17 to 21 by axis, from our DFT code's perturbation theory with r²SCAN. That functional gives this crystal a direct gap of only 0.14 eV, so the permittivity is a rough one, from a coarse k-mesh that avoids the points of high symmetry. Of three sites it is on the one that is lowest at a charge of +1, by 0.26 and 0.56 eV in PBEsol. Its other charges were started only there, and on another site its levels may differ.", "As the Fermi level rises through the gap, the defect's charge goes from +1 to 0. (+1/0) is shallow: no deeper state of its electron was found, and a hydrogen-like model with a calculated band mass of 0.3 free-electron masses binds it by roughly 0.012 eV. No negative state was found to be stable in the gap (though the crossing (+1/−1) lies only 0.18 eV inside the conduction band).", "Counting from the valence-band top, the study from r²SCAN+rVV10's energies, in HSE06's gap of 0.4 eV, has (+1/0) shallow, about 0.012 eV from the conduction-band bottom by a hydrogen-like model.", "At a charge of +1, it has 1 Ga at 2.85 Å and 6 Ca at 3.25 Å, where Sb had 1 Ga at 2.68 Å and 6 Ca at 3.18 to 3.22 Å.", "The remaining notes are on the crystal's structure and ground state.", "In r²SCAN+rVV10, a gap as narrow as this crystal's is often half the real one, or less."]}, "run_times": {"this_property": ["Our DFT code, r²SCAN DFPT permittivity and Born charges with their ground state (26 atoms, 81 k-points, further k-points of its own for the field's response): 5.3 min on 16 vCPUs (AMD EPYC).", "Our DFT code, RPA@r²SCAN dielectric matrix at one q-point with its ground state (26 atoms, 2 k-points, 3,117 empty bands, 100 eV screening cutoff): 6.6 min on 16 vCPUs (AMD EPYC).", "Our DFT code, DD-RSH-CAM single point (26 atoms, 12 k-points): 6.0 min on 32 vCPUs (AMD EPYC).", "Our DFT code, DD-RSH-CAM's screened stand-in single point with band energies, 3 runs (26 atoms, 12 k-points): from 5.4 min (bands at 3 k-points) to 9.4 min (bands at 7 k-points) on 32 vCPUs (AMD EPYC), summing to 24 min.", "Our DFT code, r²SCAN single point (26 atoms, 12 k-points): 32 s on 4 vCPUs (AMD EPYC).", "Our DFT code, r²SCAN single point (26 atoms, 81 k-points): 24 s on 16 vCPUs (AMD EPYC).", "Our DFT code, r²SCAN single point with band energies, 4 runs (26 atoms, 40 k-points): from 21 s (bands at 7 k-points) to 43 s (bands at 71 k-points) on 16 vCPUs (AMD EPYC), summing to 1.8 min.", "Our DFT code, HSE06 single point with band energies, 3 runs (26 atoms, 12 k-points): from 6.2 min (bands at 3 k-points) to 8.9 min (bands at 6 k-points) on 32 vCPUs (AMD EPYC), summing to 22 min.", "Our DFT code, r²SCAN single point with band energies (26 atoms, 32 k-points, bands at 4 k-points): 18 s on 16 vCPUs (AMD EPYC).", "Our DFT code, r²SCAN DFPT permittivity and Born charges with their ground state (26 atoms, 12 k-points): 11 min on 16 vCPUs (AMD EPYC).", "Our DFT code, r²SCAN DFPT Γ-point phonons with their ground state (26 atoms, 12 k-points): 43 min on 16 vCPUs (AMD EPYC).", "pydefect, finite-size charge corrections, 15 runs: 2 to 3 s each on 4 vCPUs (AMD EPYC), summing to 35 s.", "Its runs, timed or not, include those on the perfect crystal, and the semilocal search for the defect's structures."]}}